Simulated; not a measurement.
{"formula": "Ga4SnS7", "space_group": "Pmn2_1", "property": "refractive index and optical absorption", "method": {"name": "r²SCAN by independent particles, moved to HSE06's gap, without excitons, local fields, phonons or spin–orbit coupling", "program": "dft", "known_error": "In our tests on 54 crystals with direct gaps over 1.2 eV, it missed the refractive index measured below the gap by 3% on average, while Abbe numbers were about a quarter too high, and absorption near the edge was often only half the measured."}, "notes": ["The onsets share the error of HSE06's gap. In our tests on 150 semiconductors to which it gave 1 to 4 eV, HSE06 missed the measured gap by 0.3 eV on average, and was up to about 1 eV too narrow in ionic ones.", "Coordinates of k are in the reciprocal axes of the conventional cell.", "The remaining notes are on the crystal's structure and ground state.", "The gap in r²SCAN is typically 20 to 30% too narrow, by our tests."], "caution": "The crystal's structure or ground state is in some doubt; see the notes after the results.", "values": {"refractive_index_at_long_wavelengths": 2.37, "electronic_permittivity": 5.6, "refractive_index_at_589_nm": 2.49, "refractive_index_at_589_nm_by_polarisation": {"along a": 2.49, "along b": 2.46, "along c": 2.51}, "birefringence_at_long_wavelengths": 0.035, "birefringence_at_589_nm": 0.051, "abbe_number": 15, "onset_of_direct_absorption_at_1_per_μm_eV": 3.7, "onset_above_band_gap_eV": 0.11, "onset_of_direct_absorption_at_10_per_μm_eV": 3.83, "direct_absorption_at_589_nm_per_μm": 0, "efficiency_of_an_ideal_solar_cell_0.5_μm_thick_by_direct_absorption_percent": 0.5}, "structure": {"cell": {"a": 14.922, "b": 6.37, "c": 6.007}, "sites": [["Ga", "4b", 0.1233, 0.1581, 0], ["Ga", "4b", 0.2464, 0.6798, 0.007], ["Sn", "2a", 0, 0.4801, 0.5355], ["S", "2a", 0, 0.3497, 0.1034], ["S", "4b", 0.1194, 0.1796, 0.6155], ["S", "4b", 0.121, 0.8293, 0.121], ["S", "4b", 0.2491, 0.6681, 0.6195]], "relaxed_in": "r²SCAN", "starting_structure": "a calculated one from the Alexandria database"}, "ground_state": {"method": "r²SCAN", "program": "dft", "energy_above_hull_meV_per_atom": 11, "magnetic_order": "none"}, "notes_on_the_results": {"notes": ["Every transition is moved up by 0.61 eV, which makes the least direct gap 3.64 eV, as in HSE06. The band gap in HSE06 is 3.60 eV, and without phonons nothing is absorbed between the two.", "The transition across r²SCAN's least direct gap, at a point near k = (0, 0, 0.3), is forbidden or nearly so: its Kane energy 2|p|²/m is under 0.01 eV. The first transition at that point whose mean Kane energy is 1 eV or more lies 0.77 eV higher.", "The polarisations' onsets lie close together: their spread, from where one reaches 1 per μm to where all do, is 0.07 eV.", "Up to 11 eV, the mean ε₂, smoothed by 0.1 eV, has a peak of 8.8 at 6.8 eV.", "Spin–orbit coupling, which is left out, narrows the band gap by 0.05 eV, but hardly changes the least direct one.", "The remaining notes are on the crystal's structure and ground state.", "The crystal lies 11 meV per atom above another structure of this formula, a measured one (COD 4001920) in space group Pc."]}, "run_times": {"this_property": ["HSE06 single point with band energies (24 atoms, 18 k-points, bands at 10 k-points): 35 s on 32 vCPUs (AMD EPYC).", "r²SCAN single point with independent-particle optics (24 atoms, 32 k-points, 16-point k-mesh for the optics, 213 bands, k·p interpolation between the k-points): 2.4 min on 4 vCPUs (AMD EPYC).", "r²SCAN single point with independent-particle optics (24 atoms, 32 k-points, 1 k-point for the optics, 47 empty bands): 75 s on 4 vCPUs (AMD EPYC).", "Together these used 33 vCPU-minutes."]}}